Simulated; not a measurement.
{"step": "TaF5* + Al* → TaF4* + AlF*", "face": "Al₃Ta(110)", "about": "Part of a network of reactions for the thermal atomic layer deposition of Al3Ta on itself. The slab was cut from the crystal at rev-vdW-DF2's lattice (a = 3.846, c = 8.550 Å), and is 8.1 Å thick, with its lowest 57% of atoms held and Al outermost. In rev-vdW-DF2 it had the lowest surface energy of 23 endings of 9 low-index faces that aren't polar, each in its smallest cell, at chemical potentials midway between those of the film's equilibria with its two neighbouring solids. In rev-vdW-DF2's tests of this slab with Cl, CO and an adatom, a finer k-mesh than the energies' moved an energy of adsorption by up to 0.01 eV (0.7%), a wider cell (where the site was the same) by 0.01 eV (0.6%), and more held layers by 0.04 eV (2.3%), where the percentages are of those energies' mean size.", "method": "Plane-wave PAW DFT in our DFT code. rev-vdW-DF2 made the structures and vibrations, from starts that learned potentials proposed, and r²SCAN+rVV10, optB88-vdW and RPBE are single points on those structures. optB88-vdW is close kin to rev-vdW-DF2, so their agreement shows little, and RPBE has no dispersion, so it binds large fragments too weakly. A star marks what is adsorbed. Each fragment is alone in its cell on a clean face, where a film that grows is crowded and rough. Energies are electronic, with no zero-point energy unless they say so. The slab is Al66Ta18, with its lowest 48 atoms held, in a cell of 1.40 nm² by 25 Å, with a dipole correction. Its k-mesh is 2×2 shifted for structures and 3×3 for energies, which are extrapolated from a Gaussian smearing of 0.2 eV. Each energy had a search for lower electronic states. rev-vdW-DF2's also tested for a magnet, and the other methods have spin only where it found one. Wavenumbers are with the slab held still, so by the reduced mass the stretch of a bond to one of its atoms is too low, by up to about half where that atom is much the lighter. Reactants and products are each at their lowest found, and apart, from runs that aren't among those timed here. For a metal complex that any cycle doses, a whole silane, H2, O2, O3 and N2O, that is only among the forms in which it lands from the gas. Atoms count as bonded within 1.22 times the sum of their covalent radii plus 0.1 Å, and hollows of different stacking aren't told apart.", "search": "The learned potential PET-MAD began 18 scans and 40 guesses with the bonds half made, and refined the lowest, which it also tried at 24 other places. Another learned potential climbed from 32 copies of the lowest tops. DFT tried 2 of the lowest paths, and a lower one may exist. Moves between sites and conformers are taken to be faster than the step. One calculator jumped between all these structures, which is the likely cause of any warning on its trajectory's energy.", "known_errors": ["Against 15 barriers of small molecules on Ru, Rh, Ir and NiAl, derived from measurements (three are those of functionals that match molecular beams, one of them RPBE), the mean absolute error was 0.41 eV (46% of the mean size) in rev-vdW-DF2, 0.50 (55%) in r²SCAN+rVV10, 0.35 (39%) in optB88-vdW and 0.16 (18%) in RPBE. On average rev-vdW-DF2 put the 7 from the gas 0.56 eV (77%) too low, the 5 splittings on the surface 0.29 eV (31%) too low and the 3 recombinations 0.28 eV (22%) too high. In rev-vdW-DF2, 29 differences between them of over 0.2 eV (0.87 on average) were 58% off, and 86% had the right sign. So rev-vdW-DF2 missed our pass mark (0.2 eV and 25%, with differences under 50% off and 85% right in sign). RPBE met it. Trends between faces are barely tested. No measured case had a halogen, a precursor or a large ligand, or was on Mo or a silicide.", "In all 26 whole reactions that were checked against tabulated enthalpies (of metal halides, carbonyls and RuO₄), all four methods put the way from the gaseous precursor to the film too far uphill, by a mean 1.6 to 1.9 eV a molecule (47% to 57% of the mean size). Their spread doesn't show this error, and how it's shared among the steps is unknown.", "A random 162 steps were searched again on PET-MAD alone, about three times as hard and from another seed. In rev-vdW-DF2 its top was over 0.1 eV lower (about 14% of a typical barrier) in 24, and that much higher in 11. Only 10 of the lower ones were converged saddles that lead to the products, and those were at most 0.5 eV lower.", "As a test of the program alone, VASP made r²SCAN+rVV10 single points on the same structures for 1099 steps of smaller fragments without spin. Its barriers differed from our DFT code's by a mean 0.004 eV (0.6% of their mean size), and by at most 0.03."], "outcome": "The top is a saddle that was converged on DFT's forces, with a negative curvature along its mode. DFT relaxations from its two sides gave the structures before and after it. Those could stop at 0.05 eV/Å, so either may be a shelf and no true minimum.", "top_above_the_reactants_eV": {"rev-vdW-DF2": 0.65, "r²SCAN+rVV10": 0.82, "optB88-vdW": 0.65, "RPBE": 0.54, "range": "0.28 eV, 42% of their mean size (0.17 eV without RPBE)"}, "reaction_energy_eV": {"rev-vdW-DF2": 0.1, "r²SCAN+rVV10": 0.21, "optB88-vdW": 0.12, "RPBE": -0.18, "range": "0.39 eV, 256% of their mean size (0.11 eV without RPBE)", "signs": "differ, but only by RPBE's"}, "rates": {"about": "By transition-state theory, at kT/h over the highest in free energy of the top and the two sides, with no tunnelling, diffusion or count of equivalent paths. Where two fragments meet, a constant is per site, and is to be multiplied by both coverages. The adsorbate's atoms vibrate harmonically on a rigid slab, with imaginary modes and those under 50 cm⁻¹ raised to that, which understates the entropy of what is loosely bound.", "°C": [200, 300, 400], "forward": {"rev-vdW-DF2_zero_point_change_to_the_top_eV": -0.02, "rev-vdW-DF2_prefactor_over_the_top_at_300_°C_per_s": "1.7e+13", "log10_rate_constant_per_s": {"rev-vdW-DF2": [6.4, 7.7, 8.5], "r²SCAN+rVV10": [4.7, 6.2, 7.3], "optB88-vdW": [6.5, 7.7, 8.5], "RPBE": [7.6, 8.7, 9.4], "range": [2.9, 2.5, 2.1], "range_without_RPBE": [1.8, 1.5, 1.2]}}, "backward": {"rev-vdW-DF2_zero_point_change_to_the_top_eV": 0.02, "rev-vdW-DF2_prefactor_over_the_top_at_300_°C_per_s": "7.7e+11", "log10_rate_constant_per_s": {"rev-vdW-DF2": [5.8, 6.8, 7.6], "r²SCAN+rVV10": [5.2, 6.4, 7.2], "optB88-vdW": [6.1, 7.1, 7.8], "RPBE": [4.0, 5.4, 6.3], "range": [2.1, 1.7, 1.5], "range_without_RPBE": [0.9, 0.7, 0.6]}}}, "in_rev-vdW-DF2": {"apart": {"TaF5*": "Ta to 4 Al and 1 Ta; F to 1 Al (×4)", "Al*": "Al to 5 Al", "AlF*": "Al to 5 Al", "TaF4*": "Ta to 4 Al and 1 Ta; F to 1 Al (×4)"}, "along_the_path": {"before": {"eV_against_the_top_on_the_structures_mesh": -0.19, "parting_Ta1–F6_Å": 2.18, "forming_F6–Al7_Å": 3.04, "bonded": "Ta to 4 Al and 1 Ta; F to 1 Al (×3); Al to 5 Al"}, "top": {"eV_against_the_top_on_the_structures_mesh": 0.0, "parting_Ta1–F6_Å": 2.79, "forming_F6–Al7_Å": 2.54, "bonded": "Ta to 4 Al and 1 Ta; F to 1 Al (×3); Al to 5 Al"}, "after": {"eV_against_the_top_on_the_structures_mesh": -0.29, "parting_Ta1–F6_Å": 3.73, "forming_F6–Al7_Å": 1.86, "bonded": "Ta to 4 Al and 1 Ta; F to 1 Al (×3); Al to 5 Al"}}, "at_the_top": {"bonds_to_the_slab_Å": {"Ta1–Ta(s)": [2.78], "Ta1–Al(s)": [2.91, 3.01, 3.16, 3.35], "F2–Al(s)": [1.83], "F5–Al(s)": [1.89], "F6–Al(s)": [1.76], "Al7–Al(s)": [2.75, 2.77, 2.79, 3.02, 3.02]}, "own_bonds_Å": {"Ta1–F2": 2.12, "Ta1–F3": 1.88, "Ta1–F4": 1.89, "Ta1–F5": 2.07}, "bader_charge_e": -1.81, "bader_charges_e": {"Ta1": 1.84, "F2": -0.84, "F3": -0.65, "F4": -0.68, "F5": -0.83, "F6": -0.93, "Al7": 0.27}, "work_function_eV": {"clean": 4.01, "with_it": 4.46}, "d_band_centre_of_the_bonded_atoms_when_clean_eV": 0.47, "largest_move_of_a_slab_atom_Å": 0.2, "wavenumbers_cm-1": "125i 56 72 85 95 99 119 164 173 178 190 200 259 311 330 370 406 427 470 603 620", "structure_Å": "Ta1 0.00 0.00 1.69; F2 0.85 -1.93 1.81; F3 1.72 0.27 2.40; F4 -1.26 1.13 2.52; F5 -1.52 -1.39 1.89; F6 1.02 2.59 1.89; Al7 -0.52 4.56 1.50; Ta(s) -0.18 0.24 -1.08; Al(s) 1.25 -2.04 0.03; Al(s) -1.60 2.45 0.05; Al(s) -1.67 -1.91 0.07; Al(s) 1.21 2.48 0.15; Al(s) -0.21 4.53 -1.23; Al(s) 1.12 6.64 0.05; Al(s) -1.57 6.69 0.03"}}, "run_times": ["a search for a fragment's poses with the learned potential PET-MAD (90 atoms): 678 s on 16 vCPUs (AMD EPYC).", "a search for a step's saddles with the learned potential PET-MAD (91 atoms): 1,058 s on 16 vCPUs (AMD EPYC).", "rev-vdW-DF2 search for a saddle and its ends in our DFT code, with the learned potential PET-MAD choosing the steps, 2 runs (91 atoms): 324 to 763 s each on 16 vCPUs (AMD EPYC).", "rev-vdW-DF2 relaxation of a slab in our DFT code (84 atoms): 35 s on 16 vCPUs (AMD EPYC).", "rev-vdW-DF2 single point on a slab in our DFT code, with a search for lower electronic states, 3 runs (84 to 91 atoms): 18 to 240 s each on 16 vCPUs (AMD EPYC).", "r²SCAN+rVV10 single point on a slab in our DFT code, with a search for lower electronic states, 2 runs (84 to 91 atoms): 126 to 893 s each on 16 vCPUs (AMD EPYC, Intel Xeon).", "optB88-vdW single point on a slab in our DFT code, with a search for lower electronic states, 2 runs (84 to 91 atoms): 29 to 56 s each on 16 vCPUs (AMD EPYC).", "RPBE single point on a slab in our DFT code, with a search for lower electronic states, 2 runs (84 to 91 atoms): 28 to 104 s each on 16 vCPUs (AMD EPYC, Intel Xeon).", "searches for saddles and their ends with a learned potential, and not DFT (91 atoms): 62 s on one shared H100.", "rev-vdW-DF2 force constants of an adsorbate by finite differences in our DFT code, 2 runs (91 atoms): 246 to 346 s each on 16 vCPUs (AMD EPYC)."]}